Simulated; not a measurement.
{"formula": "BaCdO2", "space_group": "Pnma", "property": "Bader charges", "method": {"name": "r²SCAN, with Bader's analysis of the density", "program": "our DFT code", "known_error": "In our tests on over 100 crystals, our DFT code's and VASP's mean charges of an element differed by 0.01 e in the median, and by about 0.3 e at most, in perchlorates, where our DFT code's match a calculation with all the electrons."}, "notes": ["A Bader charge is not an oxidation state: in a salt it's usually smaller, and in an alloy it also counts how the atoms share the space.", "Our own script averages the atoms' charges, and gives any maximum of the density on a bond between two like atoms of a non-metal or metalloid to those atoms.", "The remaining notes are on the crystal's structure and ground state.", "The gap of an oxide of Zn, Cd, In or tetravalent Sn in r²SCAN is often half the real one."], "values": {"mean_charges_e": {"Ba": 1.52, "Cd": 1.14, "O": -1.33}, "mean_basin_volumes_Å3": {"Ba": 23.1, "Cd": 16.0, "O": 14.3}}, "structure": {"cell": {"a": 6.162, "b": 3.67, "c": 11.968}, "sites": [["Ba", "4c", 0.1024, 0.25, 0.1425], ["Cd", "4c", 0.4072, 0.25, 0.8931], ["O", "4c", 0.1451, 0.25, 0.749], ["O", "4c", 0.2192, 0.25, 0.4819]], "relaxed_in": "r²SCAN", "starting_structure": "a measured one from the Crystallography Open Database"}, "ground_state": {"method": "r²SCAN", "program": "our DFT code", "energy_above_hull_meV_per_atom": 0, "magnetic_order": "none"}, "run_times": {"this_property": ["Our DFT code, r²SCAN single point with Bader charges (16 atoms, 162 k-points): 28 s on 4 vCPUs (AMD EPYC)."]}}